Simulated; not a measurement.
{"formula": "Ce(H2PO2)3·H2O", "space_group": "P-1", "property": "lattice thermal conductivity", "of": {"temperature_K": 300}, "method": {"name": "the phonons' Boltzmann equation with three-phonon, four-phonon and isotope scattering but none by spins, and wave-like tunnelling between branches, on forces from r²SCAN+rVV10", "program": "The DFT code, phono3py 4.13 and FourPhonon 1.3, with our own scripts for the force constants", "known_error": "In our tests near 300 K, some in PBEsol, crystals that were too anharmonic for this method or had imaginary modes came out at 0.3 to 4 times the measured value."}, "notes": ["The forces are those of the ferromagnetic state that was calculated, at 0 K. Heat that the spins carry is left out, and so is their scattering of phonons. That scattering would lower the lattice's part, above all where the spins are disordered. In our test at 300 K, MnF₂, MnO and MnTe, and NiO and Fe₂O₃ with a U, came out at 0.7 to 1.4 times their measured conductivities, but Cr₂O₃ at 3.4 times.", "An element's sites are numbered in the order in which the structure lists them.", "Wavevectors q are in the reciprocal axes of the conventional cell.", "The remaining notes are on the crystal's structure and ground state.", "r²SCAN leaves the 4f electron of trivalent Ce at the Fermi level, which can make an insulator a metal. A partly filled 4f shell has several states in r²SCAN, and a calculation can end in one that is up to 0.1 eV per atom above the lowest.", "r²SCAN+rVV10 can choose the wrong magnetic order, or give one to a crystal that really has none."], "caution": "Some of these results are doubtful; see the notes after them.", "values": {"conductivity_W_per_m_K": null}, "structure": {"cell": {"a": 7.096, "b": 7.941, "c": 8.68, "alpha": 109.99, "beta": 98, "gamma": 105.84}, "sites": [["Ce", "2i", 0.1517, 0.3132, 0.3726], ["H", "2i", 0.0561, 0.3553, 0.8787], ["H", "2i", 0.1922, 0.7907, 0.4685], ["H", "2i", 0.1751, 0.9958, 0.5483], ["H", "2i", 0.2288, 0.1707, 0.9155], ["H", "2i", 0.3545, 0.6539, 0.9216], ["H", "2i", 0.3744, 0.8867, 0.8319], ["H", "2i", 0.4549, 0.8614, 0.2539], ["H", "2i", 0.4486, 0.5653, 0.1246], ["P", "2i", 0.0337, 0.1866, 0.9068], ["P", "2i", 0.3543, 0.6927, 0.7748], ["P", "2i", 0.4675, 0.7018, 0.2866], ["O", "2i", -0.0103, 0.2173, 0.0782], ["O", "2i", 0.1176, 0.9788, 0.2451], ["O", "2i", 0.1377, 0.8698, 0.5523], ["O", "2i", 0.1513, 0.5706, 0.6466], ["O", "2i", 0.285, 0.63, 0.3482], ["O", "2i", 0.323, 0.2443, 0.603], ["O", "2i", 0.4646, 0.337, 0.2882]], "relaxed_in": "r²SCAN+rVV10", "starting_structure": "a measured one from the Crystallography Open Database"}, "ground_state": {"method": "r²SCAN+rVV10", "program": "dft", "energy_above_hull_meV_per_atom": 54, "magnetic_order": "ferromagnetic", "kind_of_order_is_decided_in_this_method": false}, "notes_on_the_results": {"notes": ["The conductivity isn't settled, since the calculation gives its phonons a mean width of 29.0% of their frequencies, counting none as over 100%, which is too wide for the method, whose limit is 8%. That width may be the method's error, since the crystal has stiff bonds, with phonons up to 3534 cm⁻¹, and where such bonds swing, as in a molecular ion, this method can overstate four-phonon scattering. Without four-phonon scattering, whose calculated rates are unsure once they are so high, the mean width would be 4.5%. The fitted force constants give no imaginary phonon.", "Much of the heat would pass by tunnelling between modes, which this method overestimates in a crystal of weakly bound layers, chains or molecules. The solution itself came to 1.06 W/(m K), as a mean over directions. That and the figures below may be far off, and count as no values. In our tests, crystals that were too anharmonic mostly came out at 0.4 to 0.9 times their measured conductivities, but CuI at 4 times. The force constants were fitted to the forces in 142 randomly displaced supercells, with Born charges found by perturbation theory with PBEsol+U, on the crystal as relaxed in that, with a U of 4 eV on Ce.", "By direction, the solution came to 1.04 W/(m K) along a, 1.25 along b and 0.96 along c, and its principal values are 0.88, 1.02 and 1.29. The lowest lies 34° from the normal to a and b. The lowest isn't settled, since much of it is tunnelling between modes, which this method overestimates across weakly bound layers or chains.", "The heat capacity is 1.89 MJ/(m³ K). In displacements as large as classical thermal motion's, the cubic forces are 16% of the harmonic ones. The strongest bonds set that figure, which says little of a loosely held atom. Over all the modes, most of which carry little heat, the phonons' widths are on average 29.0% of their frequencies, and would be 4.5% without four-phonon scattering. Four-phonon collisions make 60% of the scattering of those that carry the heat.", "Half of the heat is carried by phonons below 36 cm⁻¹, and nine tenths below 96, in a spectrum that reaches 3534 and whose widest gap runs from 2441 to 3316. Half is carried by free paths of over 4.5 nm, in modes that hold 0.52% of the heat capacity. Half is carried by phonons that are faster than 2.5 km/s, and half by those that live longer than 1.6 ps. These medians follow whichever modes still carry the heat, so more scattering can raise them.", "By frequency, in steps of 25 cm⁻¹ from zero, the shares of the heat are 23, 58, 7, 3, 1, 1, 1, 1 and 1%, with 4% above 225. By branch, counted from the lowest at each wavevector, the first 6 carry 19, 36, 29, 1, 1 and 1%, and the other 108 together 12%.", "These are the 8 modes with the largest shares of the heat on this mesh of 125 wavevectors, each with its number of equivalent wavevectors, its frequency, speed and lifetime, and their joint share: branch 3 at q = (0, 1/5, −1/5), ×2, 37 cm⁻¹, 3.5 km/s, 3.9 ps, 6.3%; branch 3 at q = (0, 0, 1/5), ×2, 35 cm⁻¹, 3.6 km/s, 3.4 ps, 5.6%; branch 2 at q = (1/5, 0, −1/5), ×2, 29 cm⁻¹, 2.9 km/s, 4.3 ps, 4.9%; branch 2 at q = (0, 1/5, 0), ×2, 23 cm⁻¹, 2.8 km/s, 3.7 ps, 3.8%; branch 1 at q = (1/5, 0, −1/5), ×2, 24 cm⁻¹, 2.8 km/s, 3.4 ps, 3.7%; branch 3 at q = (1/5, 0, 0), ×2, 44 cm⁻¹, 3.9 km/s, 1.6 ps, 3.6%; branch 2 at q = (1/5, 0, 0), ×2, 23 cm⁻¹, 2.7 km/s, 3.3 ps, 3.5%; branch 3 at q = (0, 1/5, 0), ×2, 36 cm⁻¹, 3.4 km/s, 2.3 ps, 3.5%. The modes nearest Γ also stand for the longer waves that the mesh misses, so their shares, and those of the lowest frequencies, depend on the mesh. The four-phonon rates are sampled at random, so the lifetime and share of a mode that is scattered mostly that way can be far off.", "It would be 44% higher without four-phonon scattering, the same with one isotope of each element, and the same by relaxation times, which treat every collision as resisting the flow. Tunnelling between modes gives 81% of it, or 0.86 W/(m K), which is left out of the shares of the heat above. Our own correction for the longest sound waves, which phono3py's mesh samples poorly, gives 5% of the conductivity. In grains of 100 nm, whose walls scatter every phonon, it is 1.05 W/(m K), or 99% as much. That includes 0.86 W/(m K) of tunnelling, which was calculated again with the walls' scattering added to the modes' widths. Of the heat in those grains, tunnelling aside, half is carried below 37 cm⁻¹ and nine tenths below 104, and the lowest three branches carry 83%. Tunnelling isn't calculated again for the mean values without four-phonon scattering and with one isotope of each element, but is held at 0.86 W/(m K).", "By the fitted force constants, the lowest optical mode at Γ is 62 cm⁻¹, with 43% of its kinetic energy on O (13% on O2), 40% on Ce and 15% on P; and the lowest mode of the waves that double the cell, at q = (0, 0, 1/2), is 22 cm⁻¹, moving the atoms mostly along a, with 46% of its kinetic energy on Ce, 31% on O and 21% on P. Under 40 cm⁻¹ the fit can be off by tens of cm⁻¹, and can hide a weak instability. A mode can be low because its atoms are heavy, so these shares needn't show which atom is held most loosely.", "At 300 K its phonons are strongly damped. Heat then also shifts their frequencies, which is left out, and can change the value by a third or more. The widths and the four-phonon share may be too high, and the conductivity too low, since the crystal has stiff bonds, with phonons up to 3534 cm⁻¹, and where such bonds swing, as in a molecular ion, this method can overstate four-phonon scattering. Hydrogen's zero-point motion is large, and its effect on the force constants is left out. In our test, r²SCAN gave LiH 1.5 times its measured conductivity, and NaH 3 times a pressed pellet's.", "Its stability wasn't tested further by a spectrum from frozen waves.", "The remaining notes are on the crystal's structure and ground state.", "The magnetic order is undecided, since the lowest states are too close to rank with confidence.", "Beside the open 4f shell of trivalent Ce, the gap in r²SCAN+rVV10 usually opens at the 4f levels, and one of this size was typically a third of HSE06's in our tests."]}, "run_times": {"this_property": ["Drawing of randomly displaced supercells: 9 s on 4 vCPUs (AMD EPYC).", "r²SCAN+rVV10 single point, 146 runs (spin-polarised): from 33 s (114 atoms, 4 k-points) to 4.5 min (190 atoms, 4 k-points) on 16 vCPUs, summing to 3.9 h.", "PBEsol+U single point, 2 runs (38 atoms, 36 k-points, spin-polarised): 18 s to 2.6 min each on 16 vCPUs (AMD EPYC).", "PBEsol+U search for the lowest filling of the orbitals (38 atoms, 8 k-points, spin-polarised, light settings): 2.6 min on 4 vCPUs (AMD EPYC).", "PBEsol+U relaxation, 2 runs (38 atoms, spin-polarised): 3.7 min (96 k-points, 2 steps) and 6.9 min (36 k-points, 19 steps) on 16 vCPUs (AMD EPYC).", "PBEsol+U single point with band energies, 2 runs (38 atoms, 96 k-points, spin-polarised): 51 s (bands at 37 k-points) and 79 s (bands at 106 k-points) on 16 vCPUs (AMD EPYC).", "PBEsol+U DFPT permittivity and Born charges with their ground state (38 atoms, 36 k-points, spin-polarised): 8.3 min on 16 vCPUs (AMD EPYC).", "phono3py and FourPhonon, phonon Boltzmann transport with three-phonon scattering and randomly sampled four-phonon processes, after a fit of force constants to given forces (38 atoms, 125 three-phonon q-points): 41 min on 32 vCPUs (AMD EPYC).", "Together these used 91 vCPU-hours."]}}